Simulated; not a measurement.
{"series": "Ions by the loss of X from GeMe2X, in the gas", "what_changes": "the ligand X", "about": "These values are gathered from the members' own records, and the series may have further members that aren't given here. A pair of members is compared in the methods that have both. The methods disagree on it if two put it in opposite orders, each by more than any stated margin, and it's otherwise too close to tell if one is within that margin. Signs are counted likewise. A percentage is null where the mean size is within the margin. Agreement between methods doesn't show that they're right.", "quantities": [{"quantity": "the threshold at 0 K of dissociative attachment, with the electron on what is lost, in eV", "methods_and_checks": ["A threshold is the least energy that an electron has to bring for the parts at rest, with no barrier or resonance calculated, and a negative one means that the step gives out energy. Single points in PySCF, in a triple-zeta basis with diffuse functions (quadruple zeta for CCSD(T)), on ωB97X-D3(BJ) structures, with a shared spin–orbit shift and, unless the value is vertical, zero-point energy. A member may never have been made. Each ion has the lowest form that any start reached. Other isomers weren't searched for, and may lie lower. Thresholds of attachment aren't checked against measurements."], "members": [{"member": "e⁻ + GeHMe2 → GeMe2 + H⁻ (X = H)", "note": "GeMe2 keeps 1 imaginary mode, of up to 65i cm⁻¹, which pushing the atoms that way didn't remove.", "ωB97M-V": 1.46, "PBE0-D3(BJ)": 1.72, "r²SCAN-D4": 1.75, "B2GP-PLYP-D3(BJ)": 1.75, "CCSD(T)": 1.57}, {"member": "e⁻ + GeMe3 → GeMe2 + CH3⁻ (X = Me)", "note": "GeMe2 keeps 1 imaginary mode, of up to 65i cm⁻¹, which pushing the atoms that way didn't remove.", "ωB97M-V": 1.95, "PBE0-D3(BJ)": 2.2, "r²SCAN-D4": 2.19, "B2GP-PLYP-D3(BJ)": 2.1, "CCSD(T)": 2.0}, {"member": "e⁻ + GeMe2Et → GeMe2 + C2H5⁻ (X = Et)", "note": "GeMe2 keeps 1 imaginary mode, of up to 65i cm⁻¹, which pushing the atoms that way didn't remove.", "ωB97M-V": 2.08, "PBE0-D3(BJ)": 2.32, "r²SCAN-D4": 2.31, "B2GP-PLYP-D3(BJ)": 2.24, "CCSD(T)": 2.15}, {"member": "e⁻ + GeMe2(iPr) → GeMe2 + iPr⁻ (X = iPr, isopropyl)", "note": "GeMe2 keeps 1 imaginary mode, of up to 65i cm⁻¹, which pushing the atoms that way didn't remove.", "ωB97M-V": 1.99, "PBE0-D3(BJ)": 2.18, "r²SCAN-D4": 2.14, "B2GP-PLYP-D3(BJ)": 2.15, "CCSD(T)": 2.06}, {"member": "e⁻ + GeMe2(tBu) → GeMe2 + tBu⁻ (X = tBu, tert-butyl)", "note": "GeMe2 keeps 1 imaginary mode, of up to 65i cm⁻¹, which pushing the atoms that way didn't remove.", "ωB97M-V": 1.78, "PBE0-D3(BJ)": 1.93, "r²SCAN-D4": 1.86, "B2GP-PLYP-D3(BJ)": 1.91, "CCSD(T)": 1.82}, {"member": "e⁻ + GeMe2(CF3) → GeMe2 + CF3⁻ (X = CF3, trifluoromethyl)", "note": "GeMe2 keeps 1 imaginary mode, of up to 65i cm⁻¹, which pushing the atoms that way didn't remove.", "ωB97M-V": 0.29, "PBE0-D3(BJ)": 0.6, "r²SCAN-D4": 0.64, "B2GP-PLYP-D3(BJ)": 0.46, "CCSD(T)": 0.38}, {"member": "e⁻ + GeMe2(vinyl) → GeMe2 + C2H3⁻ (X = vinyl, vinyl)", "note": "GeMe2 keeps 1 imaginary mode, of up to 65i cm⁻¹, which pushing the atoms that way didn't remove.", "ωB97M-V": 1.7, "PBE0-D3(BJ)": 2.0, "r²SCAN-D4": 2.02, "B2GP-PLYP-D3(BJ)": 1.9, "CCSD(T)": 1.81}, {"member": "e⁻ + GeMe2(SiH3) → GeMe2 + SiH3⁻ (X = SiH3, silyl)", "note": "GeMe2 keeps 1 imaginary mode, of up to 65i cm⁻¹, which pushing the atoms that way didn't remove.", "ωB97M-V": 0.42, "PBE0-D3(BJ)": 0.69, "r²SCAN-D4": 0.72, "B2GP-PLYP-D3(BJ)": 0.71, "CCSD(T)": 0.54}, {"member": "e⁻ + GeMe2F → GeMe2 + F⁻ (X = F)", "note": "GeMe2 keeps 1 imaginary mode, of up to 65i cm⁻¹, which pushing the atoms that way didn't remove.", "ωB97M-V": 0.97, "PBE0-D3(BJ)": 1.13, "r²SCAN-D4": 1.27, "B2GP-PLYP-D3(BJ)": 1.02, "CCSD(T)": 1.01}, {"member": "e⁻ + GeMe2Cl → GeMe2 + Cl⁻ (X = Cl)", "note": "GeMe2 keeps 1 imaginary mode, of up to 65i cm⁻¹, which pushing the atoms that way didn't remove.", "ωB97M-V": -0.48, "PBE0-D3(BJ)": -0.26, "r²SCAN-D4": -0.21, "B2GP-PLYP-D3(BJ)": -0.36, "CCSD(T)": -0.43}, {"member": "e⁻ + GeMe2Br → GeMe2 + Br⁻ (X = Br)", "note": "GeMe2 keeps 1 imaginary mode, of up to 65i cm⁻¹, which pushing the atoms that way didn't remove.", "ωB97M-V": -0.78, "PBE0-D3(BJ)": -0.55, "r²SCAN-D4": -0.51, "B2GP-PLYP-D3(BJ)": -0.64, "CCSD(T)": -0.76}, {"member": "e⁻ + GeMe2I → GeMe2 + I⁻ (X = I)", "note": "GeMe2 keeps 1 imaginary mode, of up to 65i cm⁻¹, which pushing the atoms that way didn't remove.", "ωB97M-V": -1.14, "PBE0-D3(BJ)": -0.88, "r²SCAN-D4": -0.86, "B2GP-PLYP-D3(BJ)": -0.94, "CCSD(T)": -1.1}, {"member": "e⁻ + GeMe2(NH2) → GeMe2 + NH2⁻ (X = NH2, amido)", "note": "GeMe2 keeps 1 imaginary mode, of up to 65i cm⁻¹, which pushing the atoms that way didn't remove.", "ωB97M-V": 1.8, "PBE0-D3(BJ)": 2.03, "r²SCAN-D4": 2.05, "B2GP-PLYP-D3(BJ)": 1.9, "CCSD(T)": 1.8}, {"member": "e⁻ + GeMe2(NMe2) → GeMe2 + NMe2⁻ (X = NMe2, dimethylamido)", "note": "GeMe2 keeps 1 imaginary mode, of up to 65i cm⁻¹, which pushing the atoms that way didn't remove.", "ωB97M-V": 1.47, "PBE0-D3(BJ)": 1.63, "r²SCAN-D4": 1.63, "B2GP-PLYP-D3(BJ)": 1.63, "CCSD(T)": 1.57}, {"member": "e⁻ + GeMe2(OMe) → GeMe2 + OCH3⁻ (X = OMe, methoxo)", "note": "GeMe2 keeps 1 imaginary mode, of up to 65i cm⁻¹, which pushing the atoms that way didn't remove.", "ωB97M-V": 1.1, "PBE0-D3(BJ)": 1.23, "r²SCAN-D4": 1.3, "B2GP-PLYP-D3(BJ)": 1.23, "CCSD(T)": 1.19}], "agreement": {"margin": 0.05, "all methods": {"on_each_member's_sign": {"agree": 15, "disagree": 0}, "on_each_pair's_order": {"agree": 99, "disagree": 1, "too_close_to_tell": 5}}, "PBE0-D3(BJ) against ωB97M-V": {"on_each_member's_sign": {"agree": 15, "disagree": 0}, "on_each_pair's_order": {"agree": 100, "disagree": 1, "too_close_to_tell": 4}, "mean_difference": 0.224, "mean_absolute_difference_as_percent_of_the_mean_size": 17.3, "mean_absolute_difference_in_changes_between_members_as_percent_of_their_mean_size": 5.4}, "r²SCAN-D4 against ωB97M-V": {"on_each_member's_sign": {"agree": 15, "disagree": 0}, "on_each_pair's_order": {"agree": 99, "disagree": 1, "too_close_to_tell": 5}, "mean_difference": 0.246, "mean_absolute_difference_as_percent_of_the_mean_size": 19.0, "mean_absolute_difference_in_changes_between_members_as_percent_of_their_mean_size": 6.8}, "B2GP-PLYP-D3(BJ) against ωB97M-V": {"on_each_member's_sign": {"agree": 15, "disagree": 0}, "on_each_pair's_order": {"agree": 100, "disagree": 0, "too_close_to_tell": 5}, "mean_difference": 0.163, "mean_absolute_difference_as_percent_of_the_mean_size": 12.6, "mean_absolute_difference_in_changes_between_members_as_percent_of_their_mean_size": 5.8}, "CCSD(T) against ωB97M-V": {"on_each_member's_sign": {"agree": 15, "disagree": 0}, "on_each_pair's_order": {"agree": 100, "disagree": 0, "too_close_to_tell": 5}, "mean_difference": 0.0667, "mean_absolute_difference_as_percent_of_the_mean_size": 5.2, "mean_absolute_difference_in_changes_between_members_as_percent_of_their_mean_size": 3.5}}}, {"quantity": "the threshold at 0 K of dissociative ionisation, in eV", "methods_and_checks": ["A threshold is the least energy that an electron has to bring for the parts at rest, with no barrier or resonance calculated, and a negative one means that the step gives out energy. Single points in PySCF, in a triple-zeta basis with diffuse functions (quadruple zeta for CCSD(T)), on ωB97X-D3(BJ) structures, with a shared spin–orbit shift and, unless the value is vertical, zero-point energy. A member may never have been made. Each ion has the lowest form that any start reached. Other isomers weren't searched for, and may lie lower. The check that follows covers only the members that are marked as within it. On 16 measured thresholds of dissociative ionisation (of halomethanes, three hydrides and three carbonyls), ωB97M-V is off by a mean of 0.25 eV (2.1%), which passes the limit of 3% that was set beforehand, as do its trends."], "members": [{"member": "e⁻ + GeHMe2 → GeMe2⁺ + H + 2 e⁻ (X = H)", "ωB97M-V": 10.06, "PBE0-D3(BJ)": 10.04, "r²SCAN-D4": 10.15, "B2GP-PLYP-D3(BJ)": 10.06, "CCSD(T)": 10.25}, {"member": "e⁻ + GeMe3 → GeMe2⁺ + CH3 + 2 e⁻ (X = Me)", "ωB97M-V": 9.85, "PBE0-D3(BJ)": 9.86, "r²SCAN-D4": 9.78, "B2GP-PLYP-D3(BJ)": 9.85, "CCSD(T)": 10.01}, {"member": "e⁻ + GeMe2Et → GeMe2⁺ + C2H5 + 2 e⁻ (X = Et)", "ωB97M-V": 9.67, "PBE0-D3(BJ)": 9.67, "r²SCAN-D4": 9.59, "B2GP-PLYP-D3(BJ)": 9.71, "CCSD(T)": 9.88}, {"member": "e⁻ + GeMe2(iPr) → GeMe2⁺ + iPr + 2 e⁻ (X = iPr, isopropyl)", "ωB97M-V": 9.54, "PBE0-D3(BJ)": 9.51, "r²SCAN-D4": 9.44, "B2GP-PLYP-D3(BJ)": 9.6, "CCSD(T)": 9.79}, {"member": "e⁻ + GeMe2(tBu) → GeMe2⁺ + tBu + 2 e⁻ (X = tBu, tert-butyl)", "ωB97M-V": 9.49, "PBE0-D3(BJ)": 9.42, "r²SCAN-D4": 9.36, "B2GP-PLYP-D3(BJ)": 9.57, "CCSD(T)": 9.76}, {"member": "e⁻ + GeMe2(CF3) → GeMe2⁺ + CF3 + 2 e⁻ (X = CF3, trifluoromethyl)", "ωB97M-V": 9.97, "PBE0-D3(BJ)": 9.83, "r²SCAN-D4": 9.86, "B2GP-PLYP-D3(BJ)": 9.92, "CCSD(T)": 10.1}, {"member": "e⁻ + GeMe2(vinyl) → GeMe2⁺ + C2H3 + 2 e⁻ (X = vinyl, vinyl)", "ωB97M-V": 10.24, "PBE0-D3(BJ)": 10.25, "r²SCAN-D4": 10.2, "B2GP-PLYP-D3(BJ)": 10.31, "CCSD(T)": 10.43}, {"member": "e⁻ + GeMe2(SiH3) → GeMe2⁺ + SiH3 + 2 e⁻ (X = SiH3, silyl)", "ωB97M-V": 9.71, "PBE0-D3(BJ)": 9.74, "r²SCAN-D4": 9.72, "B2GP-PLYP-D3(BJ)": 9.76, "CCSD(T)": 9.87}, {"member": "e⁻ + GeMe2F → GeMe2⁺ + F + 2 e⁻ (X = F)", "ωB97M-V": 12.14, "PBE0-D3(BJ)": 12.08, "r²SCAN-D4": 12.28, "B2GP-PLYP-D3(BJ)": 12.18, "CCSD(T)": 12.31}, {"member": "e⁻ + GeMe2Cl → GeMe2⁺ + Cl + 2 e⁻ (X = Cl)", "ωB97M-V": 10.94, "PBE0-D3(BJ)": 10.99, "r²SCAN-D4": 11.09, "B2GP-PLYP-D3(BJ)": 10.95, "CCSD(T)": 11.05}, {"member": "e⁻ + GeMe2Br → GeMe2⁺ + Br + 2 e⁻ (X = Br)", "ωB97M-V": 10.29, "PBE0-D3(BJ)": 10.44, "r²SCAN-D4": 10.54, "B2GP-PLYP-D3(BJ)": 10.4, "CCSD(T)": 10.46}, {"member": "e⁻ + GeMe2I → GeMe2⁺ + I + 2 e⁻ (X = I)", "ωB97M-V": 9.62, "PBE0-D3(BJ)": 9.82, "r²SCAN-D4": 9.87, "B2GP-PLYP-D3(BJ)": 9.78, "CCSD(T)": 9.79}, {"member": "e⁻ + GeMe2(NH2) → GeMe2⁺ + NH2 + 2 e⁻ (X = NH2, amido)", "ωB97M-V": 10.31, "PBE0-D3(BJ)": 10.3, "r²SCAN-D4": 10.31, "B2GP-PLYP-D3(BJ)": 10.35, "CCSD(T)": 10.48}, {"member": "e⁻ + GeMe2(NMe2) → GeMe2⁺ + NMe2 + 2 e⁻ (X = NMe2, dimethylamido)", "ωB97M-V": 9.78, "PBE0-D3(BJ)": 9.76, "r²SCAN-D4": 9.76, "B2GP-PLYP-D3(BJ)": 9.9, "CCSD(T)": 10.04}, {"member": "e⁻ + GeMe2(OMe) → GeMe2⁺ + OCH3 + 2 e⁻ (X = OMe, methoxo)", "ωB97M-V": 10.4, "PBE0-D3(BJ)": 10.34, "r²SCAN-D4": 10.41, "B2GP-PLYP-D3(BJ)": 10.54, "CCSD(T)": 10.69}], "agreement": {"margin": 0.05, "all methods": {"on_each_member's_sign": {"agree": 15, "disagree": 0}, "on_each_pair's_order": {"agree": 86, "disagree": 5, "too_close_to_tell": 14}}, "PBE0-D3(BJ) against ωB97M-V": {"on_each_member's_sign": {"agree": 15, "disagree": 0}, "on_each_pair's_order": {"agree": 91, "disagree": 3, "too_close_to_tell": 11}, "mean_difference": 0.00267, "mean_absolute_difference_as_percent_of_the_mean_size": 0.6, "mean_absolute_difference_in_changes_between_members_as_percent_of_their_mean_size": 13.3}, "r²SCAN-D4 against ωB97M-V": {"on_each_member's_sign": {"agree": 15, "disagree": 0}, "on_each_pair's_order": {"agree": 92, "disagree": 4, "too_close_to_tell": 9}, "mean_difference": 0.0233, "mean_absolute_difference_as_percent_of_the_mean_size": 1.0, "mean_absolute_difference_in_changes_between_members_as_percent_of_their_mean_size": 20.8}, "B2GP-PLYP-D3(BJ) against ωB97M-V": {"on_each_member's_sign": {"agree": 15, "disagree": 0}, "on_each_pair's_order": {"agree": 96, "disagree": 0, "too_close_to_tell": 9}, "mean_difference": 0.058, "mean_absolute_difference_as_percent_of_the_mean_size": 0.6, "mean_absolute_difference_in_changes_between_members_as_percent_of_their_mean_size": 9.7}, "CCSD(T) against ωB97M-V": {"on_each_member's_sign": {"agree": 15, "disagree": 0}, "on_each_pair's_order": {"agree": 96, "disagree": 0, "too_close_to_tell": 9}, "mean_difference": 0.193, "mean_absolute_difference_as_percent_of_the_mean_size": 1.9, "mean_absolute_difference_in_changes_between_members_as_percent_of_their_mean_size": 8.7}}}, {"quantity": "the threshold at 0 K of dissociative attachment, with the electron on what remains, in eV", "methods_and_checks": ["A threshold is the least energy that an electron has to bring for the parts at rest, with no barrier or resonance calculated, and a negative one means that the step gives out energy. Single points in PySCF, in a triple-zeta basis with diffuse functions (quadruple zeta for CCSD(T)), on ωB97X-D3(BJ) structures, with a shared spin–orbit shift and, unless the value is vertical, zero-point energy. A member may never have been made. Each ion has the lowest form that any start reached. Other isomers weren't searched for, and may lie lower. Thresholds of attachment aren't checked against measurements."], "members": [{"member": "e⁻ + GeHMe2 → GeMe2⁻ + H (X = H)", "ωB97M-V": 1.76, "PBE0-D3(BJ)": 1.73, "r²SCAN-D4": 1.74, "B2GP-PLYP-D3(BJ)": 1.76, "CCSD(T)": 1.76}, {"member": "e⁻ + GeMe3 → GeMe2⁻ + CH3 (X = Me)", "ωB97M-V": 1.54, "PBE0-D3(BJ)": 1.55, "r²SCAN-D4": 1.37, "B2GP-PLYP-D3(BJ)": 1.55, "CCSD(T)": 1.52}, {"member": "e⁻ + GeMe2Et → GeMe2⁻ + C2H5 (X = Et)", "ωB97M-V": 1.37, "PBE0-D3(BJ)": 1.36, "r²SCAN-D4": 1.18, "B2GP-PLYP-D3(BJ)": 1.41, "CCSD(T)": 1.38}, {"member": "e⁻ + GeMe2(iPr) → GeMe2⁻ + iPr (X = iPr, isopropyl)", "ωB97M-V": 1.24, "PBE0-D3(BJ)": 1.2, "r²SCAN-D4": 1.03, "B2GP-PLYP-D3(BJ)": 1.3, "CCSD(T)": 1.29}, {"member": "e⁻ + GeMe2(tBu) → GeMe2⁻ + tBu (X = tBu, tert-butyl)", "ωB97M-V": 1.18, "PBE0-D3(BJ)": 1.11, "r²SCAN-D4": 0.94, "B2GP-PLYP-D3(BJ)": 1.27, "CCSD(T)": 1.27}, {"member": "e⁻ + GeMe2(CF3) → GeMe2⁻ + CF3 (X = CF3, trifluoromethyl)", "ωB97M-V": 1.67, "PBE0-D3(BJ)": 1.53, "r²SCAN-D4": 1.45, "B2GP-PLYP-D3(BJ)": 1.62, "CCSD(T)": 1.61}, {"member": "e⁻ + GeMe2(vinyl) → GeMe2⁻ + C2H3 (X = vinyl, vinyl)", "ωB97M-V": 1.93, "PBE0-D3(BJ)": 1.94, "r²SCAN-D4": 1.79, "B2GP-PLYP-D3(BJ)": 2.01, "CCSD(T)": 1.94}, {"member": "e⁻ + GeMe2(SiH3) → GeMe2⁻ + SiH3 (X = SiH3, silyl)", "ωB97M-V": 1.41, "PBE0-D3(BJ)": 1.43, "r²SCAN-D4": 1.3, "B2GP-PLYP-D3(BJ)": 1.46, "CCSD(T)": 1.37}, {"member": "e⁻ + GeMe2F → GeMe2⁻ + F (X = F)", "ωB97M-V": 3.84, "PBE0-D3(BJ)": 3.77, "r²SCAN-D4": 3.86, "B2GP-PLYP-D3(BJ)": 3.88, "CCSD(T)": 3.81}, {"member": "e⁻ + GeMe2Cl → GeMe2⁻ + Cl (X = Cl)", "ωB97M-V": 2.64, "PBE0-D3(BJ)": 2.68, "r²SCAN-D4": 2.67, "B2GP-PLYP-D3(BJ)": 2.65, "CCSD(T)": 2.55}, {"member": "e⁻ + GeMe2Br → GeMe2⁻ + Br (X = Br)", "ωB97M-V": 1.98, "PBE0-D3(BJ)": 2.13, "r²SCAN-D4": 2.13, "B2GP-PLYP-D3(BJ)": 2.1, "CCSD(T)": 1.96}, {"member": "e⁻ + GeMe2I → GeMe2⁻ + I (X = I)", "ωB97M-V": 1.32, "PBE0-D3(BJ)": 1.51, "r²SCAN-D4": 1.45, "B2GP-PLYP-D3(BJ)": 1.48, "CCSD(T)": 1.3}, {"member": "e⁻ + GeMe2(NH2) → GeMe2⁻ + NH2 (X = NH2, amido)", "ωB97M-V": 2.01, "PBE0-D3(BJ)": 1.99, "r²SCAN-D4": 1.9, "B2GP-PLYP-D3(BJ)": 2.05, "CCSD(T)": 1.99}, {"member": "e⁻ + GeMe2(NMe2) → GeMe2⁻ + NMe2 (X = NMe2, dimethylamido)", "ωB97M-V": 1.48, "PBE0-D3(BJ)": 1.46, "r²SCAN-D4": 1.34, "B2GP-PLYP-D3(BJ)": 1.59, "CCSD(T)": 1.55}, {"member": "e⁻ + GeMe2(OMe) → GeMe2⁻ + OCH3 (X = OMe, methoxo)", "ωB97M-V": 2.1, "PBE0-D3(BJ)": 2.03, "r²SCAN-D4": 2.0, "B2GP-PLYP-D3(BJ)": 2.23, "CCSD(T)": 2.19}], "agreement": {"margin": 0.05, "all methods": {"on_each_member's_sign": {"agree": 15, "disagree": 0}, "on_each_pair's_order": {"agree": 86, "disagree": 5, "too_close_to_tell": 14}}, "PBE0-D3(BJ) against ωB97M-V": {"on_each_member's_sign": {"agree": 15, "disagree": 0}, "on_each_pair's_order": {"agree": 92, "disagree": 2, "too_close_to_tell": 11}, "mean_difference": -0.00333, "mean_absolute_difference_as_percent_of_the_mean_size": 3.2, "mean_absolute_difference_in_changes_between_members_as_percent_of_their_mean_size": 13.2}, "r²SCAN-D4 against ωB97M-V": {"on_each_member's_sign": {"agree": 15, "disagree": 0}, "on_each_pair's_order": {"agree": 93, "disagree": 4, "too_close_to_tell": 8}, "mean_difference": -0.088, "mean_absolute_difference_as_percent_of_the_mean_size": 7.2, "mean_absolute_difference_in_changes_between_members_as_percent_of_their_mean_size": 20.5}, "B2GP-PLYP-D3(BJ) against ωB97M-V": {"on_each_member's_sign": {"agree": 15, "disagree": 0}, "on_each_pair's_order": {"agree": 96, "disagree": 0, "too_close_to_tell": 9}, "mean_difference": 0.0593, "mean_absolute_difference_as_percent_of_the_mean_size": 3.6, "mean_absolute_difference_in_changes_between_members_as_percent_of_their_mean_size": 9.5}, "CCSD(T) against ωB97M-V": {"on_each_member's_sign": {"agree": 15, "disagree": 0}, "on_each_pair's_order": {"agree": 96, "disagree": 0, "too_close_to_tell": 9}, "mean_difference": 0.00133, "mean_absolute_difference_as_percent_of_the_mean_size": 2.3, "mean_absolute_difference_in_changes_between_members_as_percent_of_their_mean_size": 8.8}}}]}